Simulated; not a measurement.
{"step": "SiH3Cl* → SiH2Cl* + H*", "covered_by": "F*, 21 in the cell, or 16.9 a nm²", "face": "tetragonal WSi₂(112)", "about": "Part of a network of reactions for the thermal atomic layer deposition of WSi2 on itself. The slab was cut from the crystal at rev-vdW-DF2's lattice (a = 3.226, c = 7.858 Å), and is 8.4 Å thick, with its lowest 57% of atoms held and Si outermost. In rev-vdW-DF2 it had the lowest surface energy of 19 endings of 9 low-index faces that aren't polar, each in its smallest cell, at chemical potentials midway between those of the film's equilibria with its two neighbouring solids. In rev-vdW-DF2's tests of this slab with Cl, CO and an adatom, a finer k-mesh than the energies' moved an energy of adsorption by up to 0.005 eV (0.3%), a wider cell (where the site was the same) by 0.04 eV (2.4%), and more held layers by 0.09 eV (5.5%), where the percentages are of those energies' mean size. Its outer atoms shift off their symmetric places, in patterns that lie within 0.02 eV a cell of one another. The film is taken to be this form of the crystal, though it may grow in another, or be amorphous.", "method": "Plane-wave PAW DFT in our DFT code. rev-vdW-DF2 made the structures and vibrations, from starts that learned potentials proposed, and r²SCAN+rVV10, optB88-vdW and RPBE are single points on those structures. optB88-vdW is close kin to rev-vdW-DF2, so their agreement shows little. RPBE has no dispersion, so it binds large fragments too weakly, to the slab and to each other. A star marks what is adsorbed. Energies are electronic, with no zero-point energy unless they say so. PET-MAD ran with D3 dispersion. The slab is W24Si60, with its lowest 48 atoms held, in a cell of 1.24 nm² by 25 Å, with a dipole correction. Its k-mesh is 2×2 shifted for structures and 3×3 for energies, which are extrapolated from a Gaussian smearing of 0.2 eV. Each energy had a search for lower electronic states. rev-vdW-DF2's also tested for a magnet, and the other methods have spin only where it found one. In a bond or a structure the slab's atoms are marked (s) and the layer's (l), and z is from the slab's highest atom under the layer alone. Atoms count as bonded within 1.22 times the sum of their covalent radii plus 0.1 Å, and hollows of different stacking aren't told apart. Wavenumbers are with the slab held still, so by the reduced mass the stretch of a bond to one of its atoms is too low, by up to about half where that atom is much the lighter. The layer is held still too, so the stretch of a heavy atom's bond to one of its light atoms can be several times too low. The layer's copies are spectators, and whatever the equation names is added to them. Every structure has that same count, which stay whole on the slab but are arranged anew, and its energy is taken against the layer alone, as its own search arranged it, which needn't be the lowest way. What is added can squeeze the spectators into the rest of a small cell, which can cost more than on a wide face at this coverage. Only a metal atom that is added, bare or in a complex, may bond to spectators, and not if one of its ligands is their like. Any other bond to one counts as another species, and so as another step. Whether such a layer would form, or last at a process's temperature, isn't tested here. Each reactant and product is at its lowest found, in a cell of its own with the whole layer. But SiH3Cl* was sought by landing the free molecule, so a lower form may lie behind a barrier. A path may pass through such a form, and the values still count from the given one.", "the_layer_alone_in_rev-vdW-DF2": {"copies_by_their_bonds": {"F to 1 Si": 13, "F to 1 Si and 1 W": 4, "F to 2 Si": 4}, "it_rebuilds_the_face": "It moves atoms of the slab by up to about 1.4 Å."}, "search": "The learned potential PET-MAD began 18 scans and 40 guesses with the bonds half made, tried tops in 112 further arrangements of the spectators, and refined the lowest. DFT tried 2 of its lowest paths, and a lower one may exist. Moves between sites, of the spectators too, are taken to be faster than the step.", "known_errors": ["Against 15 barriers of small molecules on Ru, Rh, Ir and NiAl, derived from measurements (three are those of functionals that match molecular beams, one of them RPBE), the mean absolute error was 0.41 eV (46% of the mean size) in rev-vdW-DF2, 0.50 (55%) in r²SCAN+rVV10, 0.35 (39%) in optB88-vdW and 0.16 (18%) in RPBE. On average rev-vdW-DF2 put the 7 from the gas 0.56 eV (77%) too low, the 5 splittings on the surface 0.29 eV (31%) too low and the 3 recombinations 0.28 eV (22%) too high. In rev-vdW-DF2, 29 differences between them of over 0.2 eV (0.87 on average) were 58% off, and 86% had the right sign. So rev-vdW-DF2 missed our pass mark (0.2 eV and 25%, with differences under 50% off and 85% right in sign). RPBE met it. Trends between faces are barely tested. No measured case had a halogen, a precursor or a large ligand, or was on Mo or a silicide.", "That check is of clean faces. Among spectators only two values were checked, water's binding among O on Ru and CO's barrier to burning among O on Rh (with 0.44 of a layer, against the measured 0.5), and the mean absolute error was 0.18 eV (20% of the mean size) in rev-vdW-DF2, 0.33 (37%) in r²SCAN+rVV10, 0.18 (21%) in optB88-vdW and 0.27 (30%) in RPBE. These are too few for a pass.", "A lower arrangement may exist. A fragment that is no step's reactant has seldom had such a start.", "Of 161 random states and tops on covered faces, a search twice as long from another seed found one lower by over 0.1 eV for 29 (18%), by 1.12 eV at most, and only a higher one for 25. It found one for 1 of the 2 that had none.", "In 14 random cases with no spin in the narrower cells, VASP's r²SCAN+rVV10 gave the saddles' heights over their two ends within 0.008 eV of this program's on average (1.0% of their mean size), and 0.04 eV at worst."], "outcome": "The top is a saddle that was converged on DFT's forces, with a negative curvature along its mode. DFT relaxations from its two sides gave the structures before and after it. Those could stop at 0.05 eV/Å, so either may be a shelf and no true minimum.", "top_above_the_reactants_eV": {"covered": {"r²SCAN+rVV10": 2.43, "optB88-vdW": 2.39, "RPBE": 3.26}, "clean": {"rev-vdW-DF2": 0.29, "r²SCAN+rVV10": 0.32, "optB88-vdW": 0.38, "RPBE": 0.31}}, "top_above_the_free_molecule_eV": {"covered": {"r²SCAN+rVV10": 2.13, "optB88-vdW": 2.02, "RPBE": 3.38, "signs": "agree"}, "clean": {"rev-vdW-DF2": -0.04, "r²SCAN+rVV10": -0.02, "optB88-vdW": -0.01, "RPBE": 0.46}}, "top_above_the_products_eV": {"covered": {"r²SCAN+rVV10": 2.33, "optB88-vdW": 2.01, "RPBE": 2.34}, "clean": {"rev-vdW-DF2": 1.47, "r²SCAN+rVV10": 1.68, "optB88-vdW": 1.54, "RPBE": 1.5}}, "reaction_energy_eV": {"covered": {"rev-vdW-DF2": 0.34, "r²SCAN+rVV10": 0.1, "optB88-vdW": 0.38, "RPBE": 0.91, "range": "0.81 eV, 187% of their mean size (0.28 eV without RPBE)", "signs": "agree"}, "clean": {"rev-vdW-DF2": -1.18, "r²SCAN+rVV10": -1.35, "optB88-vdW": -1.16, "RPBE": -1.19}}, "rise_of_the_top_from_the_clean_face_eV": {"r²SCAN+rVV10": 2.15, "optB88-vdW": 2.03, "RPBE": 2.92, "signs": "agree"}, "rates": {"about": "By transition-state theory, at kT/h over the highest in free energy of the top and the two sides, with no tunnelling, diffusion or count of equivalent paths. Where two fragments meet, a constant is per site, and is to be multiplied by both coverages. The adsorbate's atoms vibrate harmonically on a rigid slab, with imaginary modes and those under 50 cm⁻¹ raised to that, which understates the entropy of what is loosely bound. They leave out the layer's own vibrations and the entropy of its arrangements.", "°C": [200, 300, 400], "forward": {"rev-vdW-DF2_zero_point_change_to_the_top_eV": -0.03, "rev-vdW-DF2_prefactor_over_the_top_at_300_°C_per_s": "1.1e+11", "log10_rate_constant_per_s": {"rev-vdW-DF2": [-14.6, -10.1, -7.0], "r²SCAN+rVV10": [-14.5, -10.1, -6.9], "optB88-vdW": [-14.1, -9.7, -6.6], "RPBE": [-23.3, -17.3, -13.1], "range": [9.2, 7.6, 6.5], "range_without_RPBE": [0.5, 0.4, 0.4]}}, "backward": {"rev-vdW-DF2_zero_point_change_to_the_top_eV": -0.02, "rev-vdW-DF2_prefactor_over_the_top_at_300_°C_per_s": "3.9e+12", "log10_rate_constant_per_s": {"rev-vdW-DF2": [-9.6, -5.7, -2.9], "r²SCAN+rVV10": [-12.1, -7.7, -4.7], "optB88-vdW": [-8.6, -4.9, -2.2], "RPBE": [-12.2, -7.8, -4.8], "range": [3.6, 2.9, 2.6], "range_without_RPBE": [3.5, 2.8, 2.5]}}, "from_the_gas": {"about": "Of an ideal gas that is trapped at every collision, and then either leaves or takes this step, on 15 sites a nm². It assumes a free way to where the path begins, which may be a ready hole in the layer, so the real chance may be orders of magnitude lower.", "collisions_per_site_and_s_at_10_Pa": [9900.0, 9000.0, 8300.0], "log10_chance_per_collision_if_the_way_in_is_free": {"rev-vdW-DF2": [-27.2, -23.0, -20.0], "r²SCAN+rVV10": [-26.7, -22.6, -19.7], "optB88-vdW": [-25.5, -21.6, -18.9], "RPBE": [-40.0, -33.6, -29.0], "range": [14.5, 12.0, 10.1], "range_without_RPBE": [1.7, 1.4, 1.1]}}}, "in_rev-vdW-DF2": {"apart": {"SiH3Cl*": "it lies clear of the slab", "H*": "H to 1 W", "SiH2Cl*": "Si to 1 Si"}, "along_the_path": {"before": {"eV_against_the_top_on_the_structures_mesh": -1.58, "parting_Si1–H3_Å": 1.5, "bonded": "it lies clear of the slab"}, "top": {"eV_against_the_top_on_the_structures_mesh": 0.0, "parting_Si1–H3_Å": 2.11, "bonded": "Si to 1 Si; H to 1 Si"}, "after": {"eV_against_the_top_on_the_structures_mesh": -0.86, "parting_Si1–H3_Å": 3.44, "bonded": "Si to 1 Si; H to 1 Si and 1 W"}}, "at_the_top": {"bonds_to_the_slab_Å": {"Si1–Si(s)": [2.74], "H3–Si(s)": [1.56]}, "own_bonds_Å": {"Si1–H2": 1.48, "Si1–H4": 1.48, "Si1–Cl5": 2.04}, "bader_charge_e": -0.2, "bader_charges_e": {"Si1": 2.25, "H2": -0.58, "H3": -0.58, "H4": -0.6, "Cl5": -0.69}, "work_function_eV": {"the_layer_alone": 6.75, "with_it": 6.29}, "wavenumbers_cm-1": "813i 68 88 107 179 192 503 549 600 676 776 934 1903 2229 2257", "to_the_nearest_spectators_Å": ["H3–F(l) 1.91", "H2–F(l) 2.86", "Si1–F(l) 2.86"], "structure_Å": "Si1 0.00 0.00 1.51; H2 0.47 -1.40 1.53; H3 -0.76 0.62 -0.36; H4 -1.43 0.07 1.87; Cl5 1.04 1.20 2.78; Si(s) 0.62 0.56 -1.09; F(l) -2.66 0.47 -0.21; F(l) -0.77 -3.96 1.20; F(l) 2.74 -0.76 1.19"}}, "notes": ["On the clean face, the saddle's mode hardly changes the reacting Si–H distance, so it's mainly another motion, such as a turn, a slide or an approach to the slab.", "In RPBE the reactant lies above the free molecule at this structure, so barriers and rates from that state mean little there."], "notes_on_the_results": {"doubts": ["SiH3Cl*, with the layer, moves an atom of the slab by about 1.41 Å, so it doesn't simply lie on the face as that was cut.", "H*, with the layer, moves an atom of the slab by about 1.2 Å, so it doesn't simply lie on the face as that was cut.", "SiH2Cl*, with the layer, moves an atom of the slab by about 1.14 Å, so it doesn't simply lie on the face as that was cut.", "The top, with the layer, moves an atom of the slab by about 1.96 Å, so it doesn't simply lie on the face as that was cut."]}, "run_times": ["a search for a fragment's layers with the learned potential PET-MAD (113 atoms): 4,293 s on 16 vCPUs (AMD EPYC).", "anneals by molecular dynamics, and relaxations with a learned potential, and not DFT (105 atoms): 107 s on one shared H100.", "relaxations with a learned potential, and not DFT (105 atoms): 2 s on one shared H100.", "rev-vdW-DF2 relaxation of a slab in our DFT code, 5 runs (105 atoms): 83 to 138 s each on 16 vCPUs (AMD EPYC, Intel Xeon).", "rev-vdW-DF2 single point on a slab in our DFT code, with a search for lower electronic states, 3 runs (105 to 110 atoms): 23 to 266 s each on 16 vCPUs (AMD EPYC).", "a search for a fragment's poses with the learned potential PET-MAD (89 atoms): 133 s on 16 vCPUs (AMD EPYC).", "a search for a step's saddles with the learned potential PET-MAD, 2 runs (89 to 110 atoms): 1,253 to 1,954 s each on 16 vCPUs (AMD EPYC).", "a search for a fragment's poses among spectators with the learned potential PET-MAD (110 atoms): 1,218 s on 16 vCPUs (AMD EPYC).", "rev-vdW-DF2 search for a saddle and its ends in our DFT code, with the learned potential PET-MAD choosing the steps (110 atoms): 825 s on 16 vCPUs (AMD EPYC).", "r²SCAN+rVV10 single point on a slab in our DFT code, with a search for lower electronic states, 2 runs (105 to 110 atoms): 163 to 261 s each on 16 vCPUs (AMD EPYC, Intel Xeon).", "optB88-vdW single point on a slab in our DFT code, with a search for lower electronic states, 2 runs (105 to 110 atoms): 48 to 51 s each on 16 vCPUs (AMD EPYC).", "RPBE single point on a slab in our DFT code, with a search for lower electronic states, 2 runs (105 to 110 atoms): 42 to 63 s each on 16 vCPUs (AMD EPYC, Intel Xeon).", "rev-vdW-DF2 force constants of an adsorbate by finite differences in our DFT code (110 atoms): 341 s on 16 vCPUs (AMD EPYC)."]}